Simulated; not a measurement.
{"formula": "Cs4OsO4", "space_group": "I4/m", "property": "Mössbauer parameters", "of": {"nucleus": "189Os"}, "method": {"name": "r²SCAN", "program": "dft", "known_error": "These runs use the DFT code's usual PAW data, as the ground state did."}, "notes": ["The parameters are for atoms at rest. Velocities are for the γ ray of 36.2 keV. The coupling is eQVzz, for the ground level's tabulated quadrupole moment Q of +860 mb (Stone, IAEA, INDC(NDS)-0833, 2021).", "The hyperfine field rests on the calculated magnetic order, leaves out its orbital and dipolar parts, which can be as large, and isn't given as a value. It has hardly been tested at this nucleus, and may be several times off.", "The isomer shift is against a source of ¹⁸⁹Ir, from the density at the nucleus by a straight line that is fitted to the measured shifts of 5 sites. So few sites, none of them in an alloy, make the known error itself unsure, and three of them are complex ions, which we calculated in salts of our own choice. We haven't compared this nucleus's calculated couplings with measured ones.", "Spin–orbit coupling is left out, which can move the gradients at and beside Os. In our tests it moved some heavy elements' by next to nothing, and Bi's in Bi₂Se₃ by over half.", "The gradients are those of the magnetic state, whose order, uneven filling of the orbitals or slight distortion can give a site a gradient or an asymmetry that the structure's symmetry forbids.", "The gradient at Os depends on how its open d shell is filled, which spin–orbit coupling, left out here, can change. In our tests on four salts of Fe with nearly degenerate d orbitals, the splittings were mostly 1.6 to 3 times too large.", "The remaining notes are on the crystal's structure and ground state.", "With spin–orbit coupling a gap in r²SCAN is usually too narrow, so it needn't be nearer the real one than the gap without.", "The magnetic orders were compared without spin–orbit coupling, which is strong on Os, and can change which is lowest.", "r²SCAN can choose the wrong magnetic order, or give one to a crystal that really has none."], "caution": "The crystal's structure or ground state is in some doubt; see the notes after the results.", "structure": {"cell": {"a": 8.636, "c": 5.962}, "sites": [["Cs", "8h", 0.2047, 0.3941, 0], ["Os", "2a", 0, 0, 0], ["O", "8h", 0.0659, 0.7901, 0]], "relaxed_in": "r²SCAN", "starting_structure": "a calculated one from the Open Quantum Materials Database"}, "values": {"sites": {"Os": {"isomer_shift_mm_per_s": -1.78, "quadrupole_coupling_mm_per_s": 20.8, "Vzz_1e21_V_per_m2": 29.2, "asymmetry": 0, "Vzz_axis": "along c", "contact_hyperfine_field_T": null}}}, "ground_state": {"method": "r²SCAN", "program": "dft", "energy_above_hull_meV_per_atom": 0, "magnetic_order": "antiferromagnetic"}, "notes_on_the_results": {"notes": ["At Os the calculation gives a contact hyperfine field of size 19.3 T.", "By Löwdin's projections in the DFT code, Os's d orbitals hold 5.98 electrons, and dxy + dx²−y² − (dxz + dyz)/2 − dz² is −1.13, with z along the axis of Vzz. These counts move charge from anions to cations, so they compare only between sites with like neighbours, and to about 0.03 electron. A positive imbalance makes Vzz more positive, but uneven p orbitals, which aren't counted, often outweigh it.", "The remaining notes are on the crystal's structure and ground state.", "Without a U, the gap in r²SCAN of a compound with moments on an open d shell can be several times too narrow."]}, "run_times": {"this_property": ["r²SCAN single point with electric field gradients (18 atoms, 128 k-points, spin-polarised): 36 s on 16 vCPUs (Intel Xeon).", "r²SCAN single point (18 atoms, 128 k-points, spin-polarised): 61 s on 16 vCPUs (Intel Xeon).", "Together these used 26 vCPU-minutes."]}}